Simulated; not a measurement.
{"formula": "CaMg3Ni", "space_group": "Cmmm", "property": "plasma frequency and Fermi velocity", "method": {"name": "r²SCAN", "program": "The DFT code and BoltzTraP2 26.3.1", "known_error": "In our tests on 28 metals, its plasma frequencies missed the measured ones by 13% in the median and were mostly too high, most of all in the magnets Fe and FeSn, at 1.7 and 2.6 times the measured."}, "notes": ["BoltzTraP2 interpolated the bands from 7908 irreducible k-points. The sums over the Fermi surface are at 300 K, without spin–orbit coupling. The plasma frequency is Drude's, unscreened. All electrons are taken to have one mean free path λ, which isn't calculated. Correlations that make electrons heavier are left out."], "values": {"plasma_frequency_eV": 4.8, "rms_fermi_velocity_1e5_m_per_s": 5.93, "resistivity_times_mean_free_path_1e-16_ohm_m2": 13.4, "lowest_plasma_frequency_eV": 4.38, "highest_plasma_frequency_eV": 5.06, "resistivity_times_mean_free_path_along_best_axis_1e-16_ohm_m2": 12.4, "resistivity_times_mean_free_path_along_worst_axis_1e-16_ohm_m2": 15.9}, "structure": {"cell": {"a": 8.453, "b": 12.591, "c": 4.172}, "sites": [["Ca", "4i", 0, 0.2957, 0], ["Mg", "2a", 0, 0, 0], ["Mg", "2c", 0.5, 0, 0.5], ["Mg", "8q", 0.199, 0.1201, 0.5], ["Ni", "4g", 0.3161, 0, 0]], "relaxed_in": "r²SCAN", "starting_structure": "a calculated one from the Alexandria database"}, "ground_state": {"method": "r²SCAN", "program": "dft", "energy_above_hull_meV_per_atom": 43, "magnetic_order": "none"}, "notes_on_the_results": {"notes": ["The plasma frequency is 5.06 eV along c, 4.92 along a and 4.38 along b, with a root mean square of 4.80. On their own k-mesh, these sums have 0.56 states per eV and atom at the Fermi level.", "The resistivity times λ is 12.4 × 10⁻¹⁶ Ω m² along a, 12.5 along c and 15.9 along b, with a harmonic mean of 13.4."]}, "run_times": {"this_property": ["r²SCAN single point with band energies, 16 runs (10 atoms, 224 k-points): from 8 s (bands at 65 k-points) to 39 s (bands at 1,456 k-points) on 16 vCPUs (AMD EPYC), summing to 5.4 min.", "BoltzTraP2, band interpolation and Boltzmann transport, 5 runs (10 atoms, 6 bands): from 5 s (65 irreducible k-points) to 52 s (2,911 irreducible k-points) on 4 vCPUs (AMD EPYC), summing to 81 s.", "BoltzTraP2, band interpolation and Boltzmann transport (10 atoms, 6 bands, 7,908 irreducible k-points): 3.8 min on 32 vCPUs (AMD EPYC).", "Together these used 3.5 vCPU-hours."]}}